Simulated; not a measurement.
{"property": "core-level binding energies and their shifts (XPS)", "surface": "bare NiAl(110)", "species": "EtNH2 (ethylamine), adsorbed whole. Its N is bonded to 1 Al of the surface.", "structure_from": "r²SCAN+rVV10 in our DFT code relaxed it, after a search with a learned potential. It's the lowest structure found in which the adsorbate stays whole, and its reactions, which may lead lower, weren't searched for. In that functional it lies at -1.22 eV from the clean slab and the free adsorbate.", "series": ["Core levels after adsorption of ammonia and the primary amines, RNH2, on bare NiAl(110), changing the group R", "Core levels after adsorption of ethyl compounds, EtX, on bare NiAl(110), changing the head group X", "Core levels after adsorption of EtNH2 on bare silicides and aluminides, changing the compound"], "slab": "The slab was cut from the bulk crystal, with 4 atomic layers. The lowest 2 are held at the bulk's places. Here its cell has 32 Ni, 32 Al, 2 C, N and 7 H in all, on 0.92 nm², which makes 1.08 of the added species per nm².", "definition": "A binding energy is the energy that takes one electron out of that atom's core shell, with the other electrons relaxed and the nuclei held, as in the main line of an X-ray photoelectron spectrum (XPS). It counts from the Fermi level. For a shift from a gas, the clean face's work function is added. A shift is this line less the other, so that a positive one is a higher binding energy. Its initial-state part is the change in the depth of the shell's Kohn–Sham level without a hole, and its final-state part is the rest, which is negative where the hole is better screened. Satellites, multiplets and vibrations are left out.", "method": "Plane-wave PAW DFT in VASP 6.6.1, in r²SCAN, RPBE and PBEsol, all on that one structure, with a cutoff of 450 eV, real-space projectors, Gaussian smearing of 0.15 eV, a Γ-centred 3×3 mesh, and the Coulomb kernel cut off across the vacuum. The PAW files are Ni, Al_GW, C, N_GW and H. Each energy is the difference of two self-consistent total energies, with and without the hole (ΔSCF). The hole is spherical and has no spin, and the rest of the core is frozen. The runs have no spin. The electron goes to the Fermi level. Our own classical correction, for a charge and its mirror image with the calculated dipole, takes out the repulsion of the hole's periodic images. Charges are Bader's, from critic2, and count the hole's own. They're only a rough guide to a shift, since a hole makes its atom's basin swell, and the border between two atoms of one element moves easily. So a species' gain of Bader electrons overstates what the hole draws from the slab, most of all where its atom is bonded to the surface. A bond here is a distance within about 0.4 Å of the sum of two covalent radii.", "scale": "The calculation gives only differences, so each functional is made to match one measured line of each element, which no shift depends on: N 1s at 405.52 eV in NH3 gas (as given by Jana and Herbert, 2023); C 1s at 290.84 eV in CH4 gas (as given by Wang and Chong, 2025); Al 2p3/2 at 72.7 eV from the Fermi level in aluminium (as given by Preobrajenski et al., 2021); Ni 2p3/2 at 852.8 eV from the Fermi level in NiAl (as given by Hsu et al., 1988).", "known_errors": "Our lab check was on faces of metals, clean and with atoms or small molecules. r²SCAN missed 19 measured shifts of the substrate's own top atoms by 0.07 eV on average, or 20% of their mean size (RPBE by 0.06 eV and PBEsol by 0.06 eV), and by 0.1 at most, and had the right sign in 15 of the 15 of 0.2 eV or more. It missed 34 binding energies by 0.20 eV on average, or 0.05% (RPBE by 0.26 eV and PBEsol by 0.27 eV), and by 0.7 at most. In a change of those from one species or surface to another it missed by 0.29 eV, or 23% of the changes' mean size. That met our own marks. It had no case like this one, with such a species on this sort of substrate, so these values' errors may be larger. The scale of Al is set in a metallic crystal, and carries over to other materials less well. On such scales r²SCAN's binding energies of gases were off from measurements by -0.1 to +0.1 eV for Sn, -1.2 to -0.3 eV for Ti, -1.1 to -0.3 eV for Cr, +0.3 to +0.4 eV for Fe and +0.2 to +0.9 eV for Co (at most 0.3%), and no other element was tested. A distance between such a line and another element's has that error too, and shifts between like compounds should be surer. On the molecules by which we chose the PAW files, r²SCAN's shifts differed on average from those of all-electron PySCF, whose whole core relaxes, by 0.04 eV for N (1%; 8 molecules; 0.02 eV in the final-state part alone), 0.05 eV for C (1%; 10 molecules; 0.03 eV in the final-state part alone), 0.15 eV for Al (6%; 6 molecules; 0.09 eV in the final-state part alone) and 0.08 eV for Ni (8%; 3 molecules; 0.23 eV in the final-state part alone). In tests on Al, Cu or Ru, a line moved by 0.02 eV on average and 0.07 at most with the holes twice as far apart, at the same coverage (6 holes, in PBEsol); by 0.01 eV on average and 0.02 at most with a finer k-mesh (6 holes, in PBEsol); by 0.04 eV on average and 0.14 at most with a cutoff of 600 eV and exact projectors (6 holes, in r²SCAN). At the top of a tall species the holes' distance moved one by 0.11 eV. No thicker slab of a metal was tested. No shift of a surface species from a free molecule was checked against measurements, and such a one also has the error of the face's vacuum level. The lines are for this coverage, and include the field of the species in the other cells. In three PBEsol tests outside metals, a quarter of the coverage moved a line by 0.14 to 0.37 eV, or 14 to 27% of the species' change to the vacuum level. A line also depends on its structure: bonds 0.02 Å shorter moved one molecule's Hf 4f by 0.22 eV.", "substrate": {"about": "Its own lines are of a hole in a supercell of 128 atoms of the bulk crystal, at the slab's calculated lattice. The scales' crystals have lattices of their own, so even a pure metal's line can differ a little from the one that sets its scale.", "binding_energy_eV": {"Ni 2p3/2": {"r²SCAN": 852.87, "RPBE": 852.87, "PBEsol": 852.87}, "Al 2p3/2": {"r²SCAN": 72.42, "RPBE": 72.48, "PBEsol": 72.46}}, "clean_face's_work_function_eV": {"r²SCAN": 4.83, "RPBE": 4.62, "PBEsol": 4.81}, "work_function_with_the_species_in_r²SCAN_eV": 3.59}, "lines": [{"line": "N 1s", "atom": "N1", "which_is": "N in EtNH2, bonded to 2 H and C, and to Al of the surface", "atoms_like_it_with_itself": 1, "bond_lengths_ang": {"H": [1.02, 1.02], "C": [1.48], "surface Al": [2.06]}, "height_over_the_clean_face's_outermost_heavy_atom_ang": 2.2, "binding_energy_eV": {"r²SCAN": 400.25, "RPBE": 400.24, "PBEsol": 400.23}, "shifts": [{"from": "free EtNH2's N bonded to 2 H and C", "eV": {"r²SCAN": 0.21, "RPBE": 0.02, "PBEsol": 0.13}, "initial-state_part_in_r²SCAN_eV": 3.05, "final-state_part_in_r²SCAN_eV": -2.84}], "in_r²SCAN": {"bader_charge_without_and_with_the_hole_e": [-1.35, -1.37], "species'_gain_of_bader_electrons_with_the_hole": 0.36, "correction_for_the_hole's_images_already_included_eV": -0.06}}, {"line": "C 1s", "atom": "C2", "which_is": "C in EtNH2, bonded to 2 H, N and C", "atoms_like_it_with_itself": 1, "bond_lengths_ang": {"H": [1.09, 1.09], "N": [1.48], "C": [1.52]}, "height_over_the_clean_face's_outermost_heavy_atom_ang": 3.1, "doubt": "With a hole in every cell the work function is under 2 eV, so the species probably draws too many electrons. In one such test, putting the holes twice as far apart cut those by 30%, and the line by 0.11 eV.", "binding_energy_eV": {"r²SCAN": 286.3, "RPBE": 286.29, "PBEsol": 286.26}, "shifts": [{"from": "free EtNH2's C bonded to 2 H, N and C", "eV": {"r²SCAN": -0.39, "RPBE": -0.55, "PBEsol": -0.49}, "initial-state_part_in_r²SCAN_eV": 1.81, "final-state_part_in_r²SCAN_eV": -2.2}], "in_r²SCAN": {"bader_charge_without_and_with_the_hole_e": [0.31, -0.78], "species'_gain_of_bader_electrons_with_the_hole": 0.35, "correction_for_the_hole's_images_already_included_eV": -0.14}}, {"line": "C 1s", "atom": "C3", "which_is": "C in EtNH2, bonded to 3 H and C", "atoms_like_it_with_itself": 1, "bond_lengths_ang": {"H": [1.09, 1.09, 1.09], "C": [1.52]}, "height_over_the_clean_face's_outermost_heavy_atom_ang": 4.6, "doubt": "With a hole in every cell the work function is under 2 eV, so the species probably draws too many electrons. In one such test, putting the holes twice as far apart cut those by 30%, and the line by 0.11 eV. The hole draws much of an electron from the slab, although it lies over 4 Å above the surface. That state may be weak in a spectrum, whose main line would then lie higher.", "binding_energy_eV": {"r²SCAN": 286.26, "RPBE": 286.15, "PBEsol": 286.16}, "shifts": [{"from": "free EtNH2's C bonded to 3 H and C", "eV": {"r²SCAN": 0.49, "RPBE": 0.18, "PBEsol": 0.34}, "initial-state_part_in_r²SCAN_eV": 1.74, "final-state_part_in_r²SCAN_eV": -1.25}], "in_r²SCAN": {"bader_charge_without_and_with_the_hole_e": [-0.03, -1.16], "species'_gain_of_bader_electrons_with_the_hole": 0.53, "correction_for_the_hole's_images_already_included_eV": -0.13}}, {"line": "Al 2p3/2", "atom": "Al4", "which_is": "surface Al bonded to 6 Ni and 2 Al, and to N of the species", "atoms_like_it_with_itself": 1, "bond_lengths_ang": {"Ni": [2.51, 2.51, 2.53, 2.53, 2.68, 2.68], "Al": [2.88, 2.88], "species N": [2.06]}, "height_over_the_clean_face's_outermost_heavy_atom_ang": 0.2, "binding_energy_eV": {"r²SCAN": 72.74, "RPBE": 72.79, "PBEsol": 72.77}, "shifts": [{"from": "the substrate's own line", "eV": {"r²SCAN": 0.31, "RPBE": 0.31, "PBEsol": 0.31}, "initial-state_part_in_r²SCAN_eV": 0.4, "final-state_part_in_r²SCAN_eV": -0.09}], "in_r²SCAN": {"bader_charge_without_and_with_the_hole_e": [1.77, 0.35], "correction_for_the_hole's_images_already_included_eV": 0.0}}], "agreement_of_the_functionals": {"shifts_whose_sign_they_agree_on": 3, "shifts_whose_sign_they_disagree_on": 0, "other_shifts_within_0.1_eV_of_zero_in_one_or_more": 1, "their_mean_span": "0.17 eV, or 48% of the shifts' mean size"}, "clean_face's_top_atoms'_binding_energies_in_r²SCAN_eV": ["Al bonded to 6 Ni and 4 Al, 0.0 Å deep: 72.25", "Al bonded to 8 Ni and 6 Al, 2.1 Å deep: 72.27"], "structure": {"about": "In Å, with z along the outward normal. The atoms with lines are numbered, and the rest of the species and the slab's nearest atoms follow.", "cell_ang": [[11.43, 0.0, 0.0], [-5.715, 8.082, 0.0], [0.0, 0.0, 22.0]], "atoms": ["N1 0.00 0.00 0.00", "C2 -0.07 -1.22 0.84", "C3 -0.08 -0.91 2.32", "Al4 0.01 -0.19 -2.05", "H -0.95 -0.30 2.59", "H -0.13 -1.83 2.90", "H 0.82 -0.37 2.62", "H 0.78 -1.84 0.56", "H -0.97 -1.76 0.53", "H -0.79 0.62 0.20", "H 0.83 0.54 0.23", "Ni -1.43 -2.21 -2.45", "Ni 1.45 -2.21 -2.45", "Ni -1.44 1.84 -2.46", "Ni 1.46 1.84 -2.45", "Ni -1.40 -0.18 -4.33", "Ni 1.42 -0.18 -4.33", "Al 2.89 -0.19 -2.27", "Al -2.87 -0.19 -2.27", "Al 0.01 -2.21 -4.34", "Al 0.01 1.84 -4.33"]}, "run_times": ["the ground state of a slab in VASP, in PBEsol and then RPBE and then r²SCAN (74 atoms): 1,568 s on 16 vCPUs (Intel Xeon).", "a core hole of a slab in VASP, in PBEsol and then RPBE and then r²SCAN, 4 runs (74 atoms): 773 to 1,135 s each on 16 vCPUs (AMD EPYC, Intel Xeon)."]}